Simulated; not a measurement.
{"formula": "Fe2Pd8Te", "space_group": "C2/m", "property": "magnetic ground state among collinear orders", "method": {"name": "r²SCAN", "program": "dft", "known_error": "On metals of V to Ni other than oxides and halides in our tests, it told rightly whether a magnet has a net moment or is an antiferromagnet in 82 of 96, made strong magnets' net moments 14% too large on average, and gave moments to 13 of 22 that have no magnetic order. Its competing phases and elements may have used any of our builds. Put on one zero, their energies agreed within 0.13 meV per atom in nine of ten, but about one magnetic run in fifty ended in another state."}, "notes": ["The moments are spins alone, and a site's is that within a sphere whose radius is about 0.4 of its atom's shortest bond.", "A label such as Pd1 counts that element's sites, in the structure's order.", "The values with spin–orbit coupling rest on a further run, with no atom moved and the spins started along c. All the others leave it out.", "Moments that are too large can reverse the polarisation's sign, as they do in iron.", "In our tests r²SCAN made most magnetic metals' net moments too large, a few by over half. A weak moment can be several times too large, and even a large one may not be real."], "caution": "Some of these results are doubtful; see the notes after them.", "structure": {"cell": {"a": 13.947, "b": 4.048, "c": 6.178, "beta": 105.6}, "sites": [["Fe", "4i", 0.2798, 0, 0.3462], ["Pd", "4i", 0.1007, 0, 0.4685], ["Pd", "4i", 0.1802, 0, 0.9247], ["Pd", "4i", 0.3416, 0, 0.7724], ["Pd", "4i", 0.4558, 0, 0.2669], ["Te", "2a", 0, 0, 0]], "relaxed_in": "r²SCAN", "starting_structure": "a calculated one from the Alexandria database"}, "values": {"magnetic_order": "ferromagnetic", "kind_of_order_is_decided_in_this_method": false, "net_moment_μB_per_formula_unit": 8.34, "magnetisation_T": 0.58, "site_moments_μB": {"Fe": 3.51, "Pd1": 0.2, "Pd2": 0.19, "Pd3": 0.28, "Pd4": 0.12}, "spin_polarisation_at_fermi_level_percent": -36, "with_spin_orbit": {"sizes_of_spin_moments_μB": {"Fe": 3.51, "Pd": {"from": 0.12, "to": 0.28}}, "net_spin_moment_μB_per_formula_unit": 8.36}, "without_it_on_the_same_k_points": {"sizes_of_spin_moments_μB": {"Fe": 3.51, "Pd": {"from": 0.12, "to": 0.28}}, "net_spin_moment_μB_per_formula_unit": 8.37}, "list_of_orders": [{"order": "parallel spins", "energy_meV_per_magnetic_atom": 0}, {"order": "spins opposed in none of the Fe–Fe pairs at 3.04 Å, none at 4.60 Å and all at 5.92 Å", "energy_meV_per_magnetic_atom": 7.7}, {"order": "spins opposed in none of the Fe–Fe pairs at 3.04 Å, half at 4.60 Å and all at 5.92 Å", "energy_meV_per_magnetic_atom": 19.6}, {"order": "spins opposed in none of the Fe–Fe pairs at 3.04 Å, all at 4.60 Å and none at 5.92 Å", "energy_meV_per_magnetic_atom": 19.9}, {"order": "spins opposed in all of the Fe–Fe pairs at 3.04 Å, none at 4.60 Å and all at 5.92 Å", "energy_meV_per_magnetic_atom": 75}]}, "ground_state": {"method": "r²SCAN", "program": "dft", "energy_above_hull_meV_per_atom": 39}, "notes_on_the_results": {"notes": ["By their coarse meshes of k-points, the list's energies can be several meV off.", "The polarisation is averaged over about 0.1 eV, and is negative since it favours the minority spin.", "The magnetic order is undecided, since the lowest states are too close to rank with confidence. One of them has opposed spins and no net moment, and the values are for another. The pairs that Te bridges at over 140° are Pd–Te–Pd at 5.35 to 6.09 Å (180°).", "This is the lowest state found from 14 collinear starts. The list's distances and energies, per Fe, are from rougher runs with fewer k-points, on the structure relaxed from parallel spins. With the two compared states relaxed and with the full k-points, the best other state lies 3.9 meV per Fe higher. The list leaves out further states, from +38 up."]}}